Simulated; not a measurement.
{"formula": "Cs4InBr6", "space_group": "P4/mnc", "property": "orbital make-up of the electronic states", "method": {"name": "r²SCAN+rVV10, with Löwdin's projections of the states", "program": "our DFT code", "known_error": "In our tests on 61 crystals, our DFT code and VASP agreed within 0.05 eV on a centre and 1 point on a share nine times in ten, but another choice of orbitals often changes a share by 10 to 60% of itself, and typically moves a centre by 0.1 eV, or by 0.3 for an early metal's d and 0.7 for a metal's p."}, "notes": ["Our DFT code projects the states on free atoms' orbitals, made orthogonal by Löwdin's method, and our own script averages over energy, so counts and shares are approximate.", "A shell's centre is the mean energy of the middle 80% of its filled states, over all its element's atoms, and its marks are the means around their 10% and 90% points. Its count includes its share of the bonds, so a formally empty shell has one too.", "Energies are from the valence-band top, and states are counted down to −17 eV. A shell may have gaps between its marks, so its centre is a mean and needn't be a level. Weight in a distant band can pull a mark far out, and the centre too.", "The shares of the highest filled and the lowest empty state are means over any states that are degenerate with them. Those within 0.3 eV can differ, since a flatter band nearby can outweigh that state.", "The rest of the states lies in shells that aren't named, such as most elements' outer s, or in no orbital, as between the atoms. Most metals' empty p shells aren't projected on, so their neighbours' counts and shares take in part of that weight.", "The empty d shell of Cs isn't projected on, so the other atoms' shares take in part of that weight.", "These states are calculated without spin–orbit coupling, which would split Br 4p, Cs 5p and In 5p.", "The remaining notes are on the crystal's structure and ground state.", "r²SCAN+rVV10 can choose the wrong magnetic order, or give one to a crystal that really has none."], "caution": "The crystal's structure or ground state is in some doubt; see the notes after the results.", "values": {"filled_shells": {"Cs 5p": {"electrons_per_atom": 6.0, "centre_eV": -8.78, "lower_mark_eV": -9.1, "upper_mark_eV": -8.6}, "In 5s": {"electrons_per_atom": 1.4, "centre_eV": -4.39, "lower_mark_eV": -7.1, "upper_mark_eV": -0.1}, "In 5p": {"electrons_per_atom": 1.3, "centre_eV": null, "lower_mark_eV": null, "upper_mark_eV": -3.6}, "Br 4p": {"electrons_per_atom": 5.6, "centre_eV": -3.03, "lower_mark_eV": -4.1, "upper_mark_eV": -2.6}}, "shares_within_0.3_eV_of_the_valence_band_top_percent": {"Br 4p": 51, "In 5s": 43, "the rest": 6}, "shares_within_0.3_eV_of_the_conduction_band_bottom_percent": {"Br 4p": 47, "In 5s": 46, "the rest": 7}, "shares_of_the_highest_filled_state_percent": {"Br 4p": 53, "In 5s": 44, "the rest": 3}, "shares_of_the_lowest_empty_state_percent": {"In 5s": 46, "Br 4p": 45, "the rest": 8}}, "structure": {"cell": {"a": 9.413, "c": 9.875}, "sites": [["Cs", "8g", 0.1526, 0.6526, 0.25], ["In", "2a", 0, 0, 0], ["Br", "4e", 0, 0, 0.2872], ["Br", "8h", 0.1166, 0.3022, 0]], "relaxed_in": "r²SCAN+rVV10", "starting_structure": "a calculated one from the Alexandria database"}, "ground_state": {"method": "r²SCAN+rVV10", "program": "our DFT code", "energy_above_hull_meV_per_atom": 80, "magnetic_order": "antiferromagnetic"}, "notes_on_the_results": {"notes": ["Part of In 5p lies far down, among the s bands, which pull its lower mark down to −15.3 eV, and can pull its centre too, which comes out at −6.39 eV, so neither is given as a value.", "The highest energy at which Cs 5p holds most of the states is −8.56 eV, and the next band begins 2.45 eV above that.", "The remaining notes are on the crystal's structure and ground state.", "In r²SCAN+rVV10, a gap as narrow as this crystal's is often half the real one, or less."]}, "run_times": {"this_property": ["Our DFT code, r²SCAN+rVV10 single point with density of states (22 atoms, 3×3×3 k-mesh, 6×6×6 k-mesh for the density of states, spin-polarised): 1.9 min on 16 vCPUs (Intel Xeon)."]}}